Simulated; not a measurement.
{"formula": "Na2FeInO4", "space_group": "P2/m", "property": "orbital make-up of the electronic states", "method": {"name": "r²SCAN+U (U = 2.5 eV on Fe), with Löwdin's projections of the states", "program": "our DFT code", "known_error": "In our tests on eleven compounds of Cr to Ni, VASP's U, which acts on other orbitals than our DFT code's, gave the d states 1 to 9 points more of the valence edge, in one made the lowest empty state another band's, and moved the d states' centre up by up to 0.4 eV and the anion's p down by up to 0.6 in the five where those were compared, while another choice of orbitals often changes a share by 10 to 60% of itself."}, "notes": ["Our DFT code projects the states on free atoms' orbitals, made orthogonal by Löwdin's method, and our own script averages over energy, so counts and shares are approximate.", "A shell's centre is the mean energy of the middle 80% of its filled states, over all its element's atoms, and its marks are the means around their 10% and 90% points. Its count includes its share of the bonds, so a formally empty shell has one too.", "What a shell has below the lowest energy that is counted, as in the 2s bands of N, O and F, is left out, so its count can be short.", "Energies are from the valence-band top, and states are counted down to −12 eV, or −17 for In 5s. A shell may have gaps between its marks, so its centre is a mean and needn't be a level. Weight in a distant band can pull a mark far out, and the centre too.", "The U lowers the filled states of the shell that it acts on and raises the empty ones, so these figures depend on its size.", "The shares of the highest filled and the lowest empty state are means over any states that are degenerate with them. Those within 0.3 eV can differ, since a flatter band nearby can outweigh that state.", "The rest of the states lies in shells that aren't named, such as most elements' outer s, or in no orbital, as between the atoms. Most metals' empty p shells aren't projected on, so their neighbours' counts and shares take in part of that weight.", "These states are calculated without spin–orbit coupling, which would split In 5p.", "The remaining notes are on the crystal's structure and ground state.", "In our tests on oxides, the gap in r²SCAN with a U missed measured ones by 0.5 eV on average, and was about as often too wide as too narrow.", "r²SCAN+U can choose the wrong magnetic order, or give one to a crystal that really has none."], "caution": "The crystal's structure or ground state is in some doubt; see the notes after the results.", "values": {"filled_shells": {"Fe 3d": {"electrons_per_atom": 5.6, "centre_eV": -5.76, "lower_mark_eV": -6.7, "upper_mark_eV": -2.0}, "In 5s": {"electrons_per_atom": 0.6, "centre_eV": -4.76, "lower_mark_eV": -5.8, "upper_mark_eV": -4.0}, "In 5p": {"electrons_per_atom": 0.7, "centre_eV": -3.24, "lower_mark_eV": -4.7, "upper_mark_eV": -1.7}, "O 2p": {"electrons_per_atom": 5.1, "centre_eV": -2.2, "lower_mark_eV": -4.4, "upper_mark_eV": -0.6}}, "shares_within_0.3_eV_of_the_valence_band_top_percent": {"O 2p": 83, "Fe 3d": 14, "In 5p": 1, "the rest": 2}, "shares_within_0.3_eV_of_the_conduction_band_bottom_percent": {"Fe 3d": 92, "O 2p": 6, "the rest": 2}, "shares_of_the_highest_filled_state_percent": {"O 2p": 84, "Fe 3d": 15, "the rest": 1}, "shares_of_the_lowest_empty_state_percent": {"Fe 3d": 93, "O 2p": 3, "the rest": 4}}, "structure": {"cell": {"a": 5.449, "b": 3.137, "c": 5.69, "beta": 108.66}, "sites": [["Na", "1a", 0, 0, 0], ["Na", "1e", 0.5, 0.5, 0], ["Fe", "1f", 0, 0.5, 0.5], ["In", "1g", 0.5, 0, 0.5], ["O", "2m", 0.2227, 0, 0.7061], ["O", "2n", 0.2488, 0.5, 0.2898]], "relaxed_in": "r²SCAN+U (U = 2.5 eV on Fe)", "starting_structure": "a calculated one from the Alexandria database"}, "ground_state": {"method": "r²SCAN+U", "program": "our DFT code", "energy_above_hull_meV_per_atom": 26, "magnetic_order": "antiferromagnetic"}, "notes_on_the_results": {"notes": ["The remaining notes are on the crystal's structure and ground state.", "In rougher runs, whose k-points may differ, another magnetic order lies only 3.0 meV per Fe above the one that is given, and has a gap in r²SCAN+U that is about 0.4 eV wider."]}, "run_times": {"this_property": ["Our DFT code, r²SCAN+U single point with density of states (16 atoms, 96 k-points, 972-point k-mesh for the density of states, spin-polarised): 18 s on 16 vCPUs (AMD EPYC)."]}}